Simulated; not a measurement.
{"series": "TiI2* → TiI* + I*, on the clean faces of conductors", "what_changes": "the face", "about": "These values are gathered from the members' own records, and the series may have further members that aren't given here. A pair of members is compared in the methods that have both. The methods disagree on it if two put it in opposite orders, each by more than any stated margin, and it's otherwise too close to tell if one is within that margin. Signs are counted likewise. A percentage is null where the mean size is within the margin. Agreement between methods doesn't show that they're right.", "quantities": [{"quantity": "the reaction's energy, in eV", "methods_and_checks": ["Plane-wave PAW DFT. rev-vdW-DF2 made the structures and vibrations, from starts that learned potentials proposed, and r²SCAN+rVV10, optB88-vdW and RPBE are single points on those structures. optB88-vdW is close kin to rev-vdW-DF2, so their agreement shows little, and RPBE has no dispersion, so it binds large fragments too weakly. A star marks what is adsorbed. Each fragment is alone in its cell on a clean face, where a film that grows is crowded and rough. Energies are electronic, with no zero-point energy unless they say so. Against 9 binding energies of H, O and small molecules on Ru, Rh and Ir, derived from measurements, the mean absolute error was 0.33 eV (29% of the mean size) in rev-vdW-DF2, 0.49 (43%) in r²SCAN+rVV10, 0.33 (29%) in optB88-vdW and 0.29 (25%) in RPBE. In rev-vdW-DF2, all of them were too strong. RPBE's error is mostly that of NH₃ and two alkanes, which it binds too weakly or not at all. In rev-vdW-DF2, 7 differences between them of over 0.2 eV (0.61 on average) were 25% off, and 100% had the right sign. So rev-vdW-DF2 missed our pass mark (0.2 eV and 25%, with differences under 50% off and 85% right in sign). Trends between faces are barely tested. No measured case had a halogen, a precursor or a large ligand, or was on Mo or a compound. In all 26 whole reactions that were checked against tabulated enthalpies (of metal halides, carbonyls and RuO₄), all four methods put the way from the gaseous precursor to the film too far uphill, by a mean 1.6 to 1.9 eV a molecule (47% to 57% of the mean size). Their spread doesn't show this error, and how it's shared among the steps is unknown."], "members": [{"member": "Al₃Ti(110)", "rev-vdW-DF2": 0.56, "r²SCAN+rVV10": 0.5, "optB88-vdW": 0.55, "RPBE": 0.33}, {"member": "C49-TiSi₂(021)", "rev-vdW-DF2": -0.17, "r²SCAN+rVV10": -0.29, "optB88-vdW": -0.18, "RPBE": -0.21}, {"member": "C54-TiSi₂(111)", "rev-vdW-DF2": 0.15, "r²SCAN+rVV10": 0.15, "optB88-vdW": 0.14, "RPBE": 0.0}, {"member": "C54-TiSi₂(131)", "rev-vdW-DF2": 0.66, "r²SCAN+rVV10": 0.69, "optB88-vdW": 0.64, "RPBE": 0.63}, {"member": "TiN(100)", "rev-vdW-DF2": 1.18, "r²SCAN+rVV10": 1.0, "optB88-vdW": 1.13, "RPBE": 0.99}, {"member": "TiSi(210)", "rev-vdW-DF2": 0.98, "r²SCAN+rVV10": 0.88, "optB88-vdW": 0.98, "RPBE": 0.99}, {"member": "Ti₅Si₃(0001)", "note": "TiI2* has no spin in r²SCAN+rVV10, which would make the slab a stronger magnet. Its energy includes rev-vdW-DF2's change with spin less the clean slab's, of -0.06 eV. TiI* has no spin in r²SCAN+rVV10, which would make the slab a stronger magnet. Its energy includes rev-vdW-DF2's change with spin less the clean slab's, of -0.07 eV. I* has no spin in r²SCAN+rVV10, which would make the slab a stronger magnet. Its energy includes rev-vdW-DF2's change with spin less the clean slab's, of -0.03 eV. I* had the program's warning on its electronic state: unconfirmed state.", "rev-vdW-DF2": -0.55, "r²SCAN+rVV10": -0.57, "optB88-vdW": -0.5, "RPBE": -0.43}, {"member": "γ-TiAl(110)", "note": "TiI2* has a moment, but r²SCAN+rVV10 would make the whole slab a magnet. So that method ran without spin, and its energy includes rev-vdW-DF2's change with spin, of -0.02 eV. TiI2* has a moment in RPBE that differs from rev-vdW-DF2's by over 2 μB, so that energy may include the slab's own magnetism. TiI* has a moment, but r²SCAN+rVV10 would make the whole slab a magnet. So that method ran without spin, and its energy includes rev-vdW-DF2's change with spin, of -0.04 eV.", "rev-vdW-DF2": 0.63, "r²SCAN+rVV10": 0.74, "optB88-vdW": 0.62, "RPBE": 0.57}], "agreement": {"margin": 0.05, "all methods but RPBE": {"on_each_member's_sign": {"agree": 8, "disagree": 0}, "on_each_pair's_order": {"agree": 27, "disagree": 0, "too_close_to_tell": 1}}, "all methods": {"on_each_member's_sign": {"agree": 7, "disagree": 0, "too_close_to_tell": 1}, "on_each_pair's_order": {"agree": 26, "disagree": 0, "too_close_to_tell": 2}}, "r²SCAN+rVV10 against rev-vdW-DF2": {"on_each_member's_sign": {"agree": 8, "disagree": 0}, "on_each_pair's_order": {"agree": 27, "disagree": 0, "too_close_to_tell": 1}, "mean_difference": -0.0425, "mean_absolute_difference_as_percent_of_the_mean_size": 12.7, "mean_absolute_difference_in_changes_between_members_as_percent_of_their_mean_size": 16.0}, "optB88-vdW against rev-vdW-DF2": {"on_each_member's_sign": {"agree": 8, "disagree": 0}, "on_each_pair's_order": {"agree": 27, "disagree": 0, "too_close_to_tell": 1}, "mean_difference": -0.0075, "mean_absolute_difference_as_percent_of_the_mean_size": 3.3, "mean_absolute_difference_in_changes_between_members_as_percent_of_their_mean_size": 4.1}, "RPBE against rev-vdW-DF2": {"on_each_member's_sign": {"agree": 7, "disagree": 0, "too_close_to_tell": 1}, "on_each_pair's_order": {"agree": 26, "disagree": 0, "too_close_to_tell": 2}, "mean_difference": -0.0712, "mean_absolute_difference_as_percent_of_the_mean_size": 17.0, "mean_absolute_difference_in_changes_between_members_as_percent_of_their_mean_size": 19.7}}}, {"quantity": "the barrier, as the rise from the reactants to the highest of them, the top and the products, in eV", "methods_and_checks": ["Plane-wave PAW DFT. rev-vdW-DF2 made the structures and vibrations, from starts that learned potentials proposed, and r²SCAN+rVV10, optB88-vdW and RPBE are single points on those structures. optB88-vdW is close kin to rev-vdW-DF2, so their agreement shows little, and RPBE has no dispersion, so it binds large fragments too weakly. A star marks what is adsorbed. Each fragment is alone in its cell on a clean face, where a film that grows is crowded and rough. Energies are electronic, with no zero-point energy unless they say so. Against 15 barriers of small molecules on Ru, Rh, Ir and NiAl, derived from measurements (three are those of functionals that match molecular beams, one of them RPBE), the mean absolute error was 0.41 eV (46% of the mean size) in rev-vdW-DF2, 0.50 (55%) in r²SCAN+rVV10, 0.35 (39%) in optB88-vdW and 0.16 (18%) in RPBE. On average rev-vdW-DF2 put the 7 from the gas 0.56 eV (77%) too low, the 5 splittings on the surface 0.29 eV (31%) too low and the 3 recombinations 0.28 eV (22%) too high. In rev-vdW-DF2, 29 differences between them of over 0.2 eV (0.87 on average) were 58% off, and 86% had the right sign. So rev-vdW-DF2 missed our pass mark (0.2 eV and 25%, with differences under 50% off and 85% right in sign). RPBE met it. Trends between faces are barely tested. No measured case had a halogen, a precursor or a large ligand, or was on Mo or a silicide. In all 26 whole reactions that were checked against tabulated enthalpies (of metal halides, carbonyls and RuO₄), all four methods put the way from the gaseous precursor to the film too far uphill, by a mean 1.6 to 1.9 eV a molecule (47% to 57% of the mean size). Their spread doesn't show this error, and how it's shared among the steps is unknown."], "members": [{"member": "Al₃Ti(110)", "note": "The top had the program's warning on its electronic state: unconfirmed state.", "rev-vdW-DF2": 0.68, "r²SCAN+rVV10": 0.68, "optB88-vdW": 0.65, "RPBE": 0.6}, {"member": "C49-TiSi₂(021)", "rev-vdW-DF2": 0.41, "r²SCAN+rVV10": 0.45, "optB88-vdW": 0.41, "RPBE": 0.45}, {"member": "C54-TiSi₂(111)", "rev-vdW-DF2": 0.24, "r²SCAN+rVV10": 0.26, "optB88-vdW": 0.24, "RPBE": 0.18}, {"member": "C54-TiSi₂(131)", "rev-vdW-DF2": 0.76, "r²SCAN+rVV10": 0.82, "optB88-vdW": 0.77, "RPBE": 0.76}, {"member": "TiN(100)", "note": "On a rigid slab the saddle has no imaginary mode, so its lowest one is left out of the rates.", "rev-vdW-DF2": 1.3, "r²SCAN+rVV10": 1.36, "optB88-vdW": 1.28, "RPBE": 1.33}, {"member": "TiSi(210)", "r²SCAN+rVV10": 1.14, "optB88-vdW": 1.18, "RPBE": 1.25}, {"member": "Ti₅Si₃(0001)", "note": "TiI2* has no spin in r²SCAN+rVV10, which would make the slab a stronger magnet. Its energy includes rev-vdW-DF2's change with spin less the clean slab's, of -0.06 eV. TiI* has no spin in r²SCAN+rVV10, which would make the slab a stronger magnet. Its energy includes rev-vdW-DF2's change with spin less the clean slab's, of -0.07 eV. I* has no spin in r²SCAN+rVV10, which would make the slab a stronger magnet. Its energy includes rev-vdW-DF2's change with spin less the clean slab's, of -0.03 eV. I* had the program's warning on its electronic state: unconfirmed state. The top has no spin in r²SCAN+rVV10, which would make the slab a stronger magnet. Its energy includes rev-vdW-DF2's change with spin less the clean slab's, of -0.08 eV.", "rev-vdW-DF2": 0.05, "r²SCAN+rVV10": 0.06, "optB88-vdW": 0.05, "RPBE": 0.08}, {"member": "γ-TiAl(110)", "note": "TiI2* has a moment, but r²SCAN+rVV10 would make the whole slab a magnet. So that method ran without spin, and its energy includes rev-vdW-DF2's change with spin, of -0.02 eV. TiI2* has a moment in RPBE that differs from rev-vdW-DF2's by over 2 μB, so that energy may include the slab's own magnetism. TiI* has a moment, but r²SCAN+rVV10 would make the whole slab a magnet. So that method ran without spin, and its energy includes rev-vdW-DF2's change with spin, of -0.04 eV. The top has a moment, but r²SCAN+rVV10 would make the whole slab a magnet. So that method ran without spin, and its energy includes rev-vdW-DF2's change with spin, of -0.03 eV.", "rev-vdW-DF2": 0.72, "r²SCAN+rVV10": 0.85, "optB88-vdW": 0.74, "RPBE": 0.86}]}]}